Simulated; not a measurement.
{"formula": "K5IO6", "space_group": "C2/m", "property": "spin–orbit splittings at the band edges", "method": {"name": "r²SCAN with spin–orbit coupling", "program": "dft", "known_error": "In our tests on 11 semiconductors with no atom heavier than tellurium, r²SCAN's split-off energies were typically 5% under the measured ones (in Carrier and Wei, arXiv:cond-mat/0403409), while its gaps are usually too narrow, and its spin splittings have had only one test against measurement (Sakano et al., arXiv:1205.3005)."}, "notes": ["The bands, and so the gap, were made self-consistent with spin–orbit coupling, with no atom moved.", "The crystal has an inversion, which with time reversal keeps every level twofold, so no band's spins are split.", "Coordinates of k are in the reciprocal axes of the conventional cell.", "The remaining notes are on the crystal's structure and ground state.", "The gap in r²SCAN is typically 20 to 30% too narrow, by our tests."], "structure": {"cell": {"a": 6.462, "b": 10.973, "c": 6.244, "beta": 111.1}, "sites": [["K", "2a", 0, 0, 0], ["K", "4g", 0, 0.331, 0], ["K", "4h", 0, 0.1655, 0.5], ["I", "2d", 0, 0.5, 0.5], ["O", "4i", 0.3225, 0, 0.6862], ["O", "8j", 0.1857, 0.3766, 0.6921]], "relaxed_in": "r²SCAN", "starting_structure": "a calculated one, made by putting other elements into a structure from the Materials Project or the Crystallography Open Database and relaxing it with the learned potential PET-OMat"}, "values": {"r²SCAN_gap_without_the_coupling_eV": 2.45, "r²SCAN_gap_with_the_coupling_eV": 2.45, "valence_top_at": "zone-boundary point k = (0.5, 0.5, −0.5)", "conduction_bottom_at": "Γ", "valence_spin_splitting_meV": 0, "valence_spin_splitting_coefficient_α_eV_Å": 0, "conduction_spin_splitting_meV": 0, "conduction_spin_splitting_coefficient_α_eV_Å": 0}, "ground_state": {"method": "r²SCAN", "program": "dft", "energy_above_hull_meV_per_atom": 0, "magnetic_order": "none"}, "notes_on_the_results": {"notes": ["Without the coupling, the valence edge at the zone-boundary point k = (0.5, 0.5, −0.5) has three levels within 256 meV. With it, the second pair of levels there lies 195 meV lower than the first, and the third 257 meV lower. The closest fit to one threefold level has a split-off energy of 15 meV. That doesn't count as a value, since unrelated levels can fit so small an energy by chance.", "Without the coupling, the conduction edge isn't a threefold level that lies clear of the other bands, so it gets no split-off energy."]}, "run_times": {"this_property": ["r²SCAN+SOC single point with band energies (12 atoms, 60 k-points, with a search for the band edges over many further k-points): 17 s on 16 vCPUs (AMD EPYC)."]}}